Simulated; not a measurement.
{"formula": "(NH4)2B12H12", "space_group": "Fm-3", "property": "phonon spectrum", "method": {"name": "harmonic phonons by finite displacements in r²SCAN+rVV10", "program": "Our DFT code for the forces and phonopy 4.13 for the interpolation, with our own scripts for the force constants and sums", "known_error": "In our tests of r²SCAN, 11 of 136 crystals with a measured structure had an imaginary mode, and in 7 crystals whose lowest mode was at 20i to 73i cm⁻¹, VASP's lay within 9 cm⁻¹ of it."}, "notes": ["The force constants are from frozen waves at 3 distinct wavevectors, on a superlattice that is at least 15 Å across.", "The LO–TO splitting is from Born charges and ε∞ found by perturbation theory in our DFT code with r²SCAN.", "The optical frequencies at Γ are without the shift of the longitudinal modes.", "The zone's boundary is listed only where a wave doubles the cell.", "The low modes, which move whole molecules or free atoms against one another, weren't tested against measurement.", "The dispersion's lines are in the reciprocal axes of the conventional cell, and run from Γ up to the wave that doubles the primitive cell. A point with * is interpolated, which is least sure for the lowest branches, and can make a real mode imaginary. At ζ = 0 the longitudinal modes have their shift for that direction. Only the lowest and the highest modes are listed, and … stands for the rest.", "A negative frequency is an imaginary one.", "The remaining notes are on the crystal's structure and ground state.", "In a crystal of molecules, the gap in r²SCAN+rVV10 was typically 35 to 45% narrower than by G₀W₀ in our tests."], "caution": "Some of these results are doubtful; see the notes after them.", "values": {"has_imaginary_modes": true, "most_imaginary_frequency_cm-1": -126, "most_imaginary_at": "Γ", "highest_frequency_cm-1": 3430, "optical_frequencies_at_gamma_cm-1": [-126, -126, -126, -87, -87, -87, 123, 123, 123, 160, 160, 160, 170, 170, 170, 547, 547, 547, 558, 558, 591, 591, 598, 598, 598, 690, 690, 690, 692, 725, 725, 725, 762, 762, 762, 765, 774, 774, 774, 785, 785, 786, 794, 794, 794, 887, 887, 887, 920, 948, 952, 952, 952, 954, 954, 954, 964, 964, 985, 985, 985, 1004, 1004, 1004, 1009, 1009, 1094, 1094, 1094, 1432, 1432, 1432, 1433, 1433, 1433, 1675, 1675, 1691, 1691, 2554, 2554, 2554, 2566, 2566, 2566, 2570, 2570, 2570, 2571, 2571, 2595, 3330, 3333, 3403, 3403, 3403, 3405, 3405, 3405], "highest_longitudinal_frequency_at_gamma_cm-1": 3428, "frequencies_at_zone_boundary_cm-1": {"X": [-122, -113, -102, -98, -85, -77, 56, 82, 90, 90, 105, 122, 147, 154, 156, 174, 176, 188, 548, 550, 551, 558, 558, 586, 589, 594, 595, 597, 687, 687, 688, 690, 725, 732, 733, 760, 762, 763, 763, 772, 776, 781, 782, 783, 786, 793, 794, 794, 887, 890, 890, 920, 942, 942, 943, 952, 955, 960, 962, 963, 964, 985, 985, 985, 1005, 1005, 1006, 1007, 1008, 1096, 1096, 1098, 1425, 1425, 1430, 1434, 1438, 1441, 1675, 1684, 1686, 1690, 2556, 2557, 2557, 2559, 2560, 2568, 2568, 2572, 2573, 2576, 2582, 2593, 3332, 3332, 3401, 3403, 3404, 3405, 3405, 3430], "L": [-120, -109, -109, -90, -90, -84, 52, 52, 100, 104, 104, 114, 161, 161, 162, 170, 170, 180, 548, 548, 550, 558, 558, 588, 588, 596, 596, 596, 687, 688, 688, 691, 728, 729, 729, 762, 762, 762, 763, 774, 778, 778, 781, 781, 786, 794, 794, 794, 888, 888, 888, 920, 941, 947, 947, 950, 956, 956, 961, 964, 964, 985, 985, 985, 1004, 1005, 1005, 1008, 1008, 1096, 1096, 1096, 1431, 1431, 1432, 1432, 1432, 1437, 1684, 1684, 1684, 1684, 2555, 2557, 2557, 2560, 2560, 2568, 2571, 2571, 2573, 2573, 2582, 2594, 3332, 3332, 3403, 3403, 3403, 3404, 3404, 3429]}, "dispersion_cm-1": {"(ζ, 0, 0)": {"ζ = 0": [-126, -126, -126, -87, -87, -87, 0, 0, 0, 123, 123, 123, 160, 160, 160, 170, 170, 206, 547, 547, 547, 559, 559, 591, 591, 598, 598, 598, 690, 690, 690, 692, 725, 725, "…", 3330, 3333, 3403, 3403, 3403, 3405, 3405, 3428], "ζ = 1/2*": [-123, -119, -112, -95, -87, -81, 38, 43, 74, 108, 115, 122, 154, 157, 158, "…", 3403, 3403, 3405, 3405, 3429], "ζ = 1": [-122, -113, -102, -98, -85, -77, 56, 82, 90, 90, 105, 122, 147, 154, 156, "…", 3403, 3404, 3405, 3405, 3430]}, "(ζ, ζ, 0)": {"ζ = 0": [-126, -126, -126, -87, -87, -87, 0, 0, 0, 123, 123, 123, 160, 160, 160, 170, 170, 206, 547, 547, 547, 559, 559, 591, 591, 598, 598, 598, 690, 690, 690, 692, 725, 725, "…", 3330, 3333, 3403, 3403, 3403, 3405, 3405, 3428], "ζ = 1/2*": [-122, -109, -109, -95, -90, -78, 51, 61, 87, 104, 111, 113, 156, 157, 166, "…", 3404, 3404, 3405, 3405, 3428], "ζ = 1": [-122, -113, -102, -98, -85, -77, 56, 82, 90, 90, 105, 122, 147, 154, 156, "…", 3403, 3404, 3405, 3405, 3430]}, "(ζ, ζ, ζ)": {"ζ = 0": [-126, -126, -126, -87, -87, -87, 0, 0, 0, 123, 123, 123, 160, 160, 160, 170, 170, 206, 547, 547, 547, 559, 559, 591, 591, 598, 598, 598, 690, 690, 690, 692, 725, 725, "…", 3330, 3333, 3403, 3403, 3403, 3405, 3405, 3428], "ζ = 1/4*": [-123, -118, -118, -88, -88, -86, 33, 33, 66, 116, 116, 120, 159, 159, 161, 171, 171, 194, 547, 547, 548, 558, 558, "…", 3332, 3403, 3403, 3403, 3404, 3404, 3429], "ζ = 1/2": [-120, -109, -109, -90, -90, -84, 52, 52, 100, 104, 104, 114, 161, 161, 162, 170, 170, 180, 548, 548, 550, 558, 558, "…", 3332, 3332, 3403, 3403, 3403, 3404, 3404, 3429]}}, "density_of_states": {"bin_width_cm-1": 200, "percent_of_modes": [12, 0, 10, 20, 16, 8, 0, 6, 4, 0, 0, 0, 12, 0, 0, 0, 2, 6], "percent_imaginary": 5.9}, "mean_frequency_cm-1": null, "zero_point_energy_meV_per_atom": null, "vibrational_entropy_J_per_K_mol_atoms": null, "isochoric_heat_capacity_J_per_K_mol_atoms": null}, "structure": {"cell": {"a": 10.742}, "sites": [["N", "8c", 0.25, 0.25, 0.25], ["H", "32f", 0.1949, 0.1949, 0.1949], ["H", "48h", 0, 0.1395, 0.2297], ["B", "48h", 0, 0.0823, 0.1341]], "relaxed_in": "r²SCAN+rVV10", "starting_structure": "a measured one from the Crystallography Open Database"}, "ground_state": {"method": "r²SCAN+rVV10", "program": "our DFT code", "energy_above_hull_meV_per_atom": 0, "magnetic_order": "none"}, "notes_on_the_results": {"notes": ["There are imaginary modes at 3 of the 3 wavevectors that were calculated. The lowest calculated mode is 126i cm⁻¹ at Γ. It has 97% of its kinetic energy on H. H moves furthest. So the crystal would distort at 0 K, unless zero-point motion prevents it. Heat can make such a structure stable, which harmonic phonons can't show.", "The sums over the modes don't count as values, since they need every mode to be real. With every imaginary mode, which is 5.9% of all, taken as a real one of the same size, the sums over the zone give a mean frequency of 1173 cm⁻¹, a zero-point energy of 218.1 meV per atom, and at 298 K an entropy of 8.8 and a heat capacity of 8.7 J/(K·mol of atoms). The lowest gap in the spectrum runs from 123 to 147 cm⁻¹."]}, "run_times": {"this_property": ["Our DFT code, r²SCAN+rVV10 single point (34 atoms, 4×4×4 k-mesh): 11 s on 4 vCPUs (Intel Xeon).", "Our DFT code, r²SCAN+rVV10 single point, 44 runs: from 7 s (34 atoms, 4×4×4 k-mesh) to 41 s (68 atoms, 32 k-points) on 16 vCPUs, summing to 15 min.", "Our DFT code, r²SCAN DFPT permittivity and Born charges with their ground state (34 atoms, 3×3×3 k-mesh, further k-points of its own for the field's response): 10 s on 16 vCPUs (Intel Xeon).", "phonopy, phonon spectrum and thermal properties from given force constants (34 atoms): 12 s on 4 vCPUs (AMD EPYC).", "phonopy, phonon density of states from given force constants (34 atoms): 6 s on 4 vCPUs (AMD EPYC).", "phonopy, phonon dispersion from given force constants (34 atoms): 3 s on 4 vCPUs (AMD EPYC).", "Together these used 4.0 vCPU-hours."]}}